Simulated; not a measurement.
{"material": "amorphous Hf₅₆Al₃₅La₉ oxide", "family": "amorphous high-κ oxides", "design": {"base": "Hf", "second": "Al", "second_percent": 35, "third": "La", "third_percent": 9, "fourth": null, "fourth_percent": 0, "nitrogen": 0}, "nominal_atomic_percent": {"Al": 12.59, "Hf": 20.14, "La": 3.24, "O": 64.03}, "method": "One cell of this glass, which learned potentials quenched from the melt and DFT then relaxed. One cell's values scatter about the glass's. Springs kept the hot anions from pairing. So fast a quench leaves more disorder than a real glass has, and the composition may really crystallise or unmix. VASP then calculated the cells in r²SCAN+rVV10 at one k-point, without spin. A cell counts as relaxed if no force is over 0.15 eV/Å. A learned potential proposes how the ions follow a strain or a field, and directions in which it slides are pinned. That can leave one cell's modulus a fifth too high. The moduli are Voigt's averages, an upper bound. Neighbours are counted within 1.32 times the cation's usual distance to its three nearest anions, and their means are over the cations. The mean bond length averages each kind of bond's median. The formation energy is from the elements' crystals and molecules, whose runs had their own cutoff and k-meshes, with no correction. The electrons' responses are plain r²SCAN's. The spectrum is of independent electrons on a finer mesh, with the empty bands raised by HSE06's shift. Tauc's line is fitted where α is 30,000 to 200,000 per cm, and no gap is given where it ends well below the cells' lowest transitions. The index is at 633 nm, from ε∞ in a finite field, with that spectrum's dispersion.", "check_against_measurements": {"summary": "Against measurements on dense films and bulk glasses of oxides and oxynitrides, this method's mean error, and its root-mean-square error in a change, were: density 1% low and 5% (45 cases); Young's modulus 18% low and 21% (29 cases); index 1% high and 3% (34 cases); dielectric constant κ 3% low and 37% (76 cases); Tauc gap 13% low and 23% (31 cases, and 1 with no value). Over amorphous materials of all sorts, they were 1% high and 2% for 50 bond lengths, and 1% high and 13% for 53 coordination numbers. No formation energy or thermal conductivity was compared.", "properties": {"density": {"bar": "met", "least_change_taken_as_resolved": "12%"}, "Young's modulus": {"bar": "missed, with an error in a change of 21% (23% among films), against a bar of 11% and 64% for predicting no change", "least_change_taken_as_resolved": "26%"}, "refractive index": {"bar": "missed, with an error in a change of 4.1% among films, against a bar of 3.5% and 19% for predicting no change", "least_change_taken_as_resolved": "7%"}, "dielectric constant κ": {"bar": "missed, with an error in a change of 37% (45% among films), against a bar of 15% and 90% for predicting no change", "least_change_taken_as_resolved": "57%"}, "Tauc gap": {"bar": "missed, with an error in a change of 23%, against a bar of 9% and 39% for predicting no change", "least_change_taken_as_resolved": "26%"}, "mean bond length": {"bar": "missed, with an error in a change of 2.7% among films, against a bar of 2% and 22% for predicting no change", "least_change_taken_as_resolved": "4%"}, "mean coordination number": {"bar": "missed, with an error in a change of 13% (15% among films), against a bar of 10% and 69% for predicting no change", "least_change_taken_as_resolved": "17%"}}}, "atoms_in_the_cell": {"Al": 13, "Hf": 20, "La": 3, "O": 64}, "density_g_per_cm3": 7.087, "youngs_modulus_gpa": 123.468, "mean_coordination": 5.667, "mean_bond_length_angstrom": 2.054, "formation_energy_ev_per_atom": -3.566, "static_dielectric_constant": 14.908, "refractive_index": 1.935, "tauc_gap_ev": 5.642, "bulk_modulus_gpa": 88.033, "shear_modulus_gpa": 48.754, "electronic_dielectric_constant": 3.651, "hse06_gap_between_levels_at_gamma_ev": 5.388, "failures": [], "structure_from_the_learned_potential": {"cubic_cell_side_angstrom": 10.812, "positions_angstrom": {"Al": [[4.864, 6.374, 1.169], [5.784, 0.197, 10.173], [3.102, 5.487, 9.304], [4.791, 9.901, 5.347], [0.143, 8.689, 1.541], [6.503, 4.389, 6.003], [8.58, 4.069, 4.045], [4.654, 1.902, 5.827], [2.082, 9.556, 7.069], [5.976, 2.531, 8.398], [10.488, 1.224, 8.122], [10.154, 1.669, 4.576], [8.489, 1.563, 9.775]], "Hf": [[2.215, 6.791, 2.551], [1.548, 3.203, 3.016], [8.031, 6.756, 2.257], [7.513, 4.713, 10.524], [8.956, 6.997, 8.71], [7.102, 10.364, 7.336], [8.768, 9.855, 3.478], [1.566, 10.212, 4.162], [9.999, 9.498, 6.516], [1.098, 8.001, 9.663], [0.667, 0.639, 0.686], [0.232, 6.742, 5.928], [5.208, 3.771, 2.73], [9.543, 4.045, 7.263], [4.088, 0.956, 2.326], [5.636, 9.054, 2.191], [7.562, 7.479, 5.56], [7.637, 1.654, 1.851], [1.502, 2.848, 6.212], [2.881, 2.13, 9.127]], "La": [[3.785, 5.778, 5.445], [0.223, 4.705, 0.198], [5.354, 7.459, 8.482]], "O": [[3.339, 2.87, 2.162], [5.57, 0.421, 6.207], [4.674, 1.924, 4.081], [1.136, 8.698, 5.804], [7.221, 6.579, 9.612], [9.263, 2.572, 8.525], [4.176, 6.428, 10.35], [1.296, 8.631, 3.001], [0.559, 4.714, 6.595], [2.547, 3.869, 4.84], [5.525, 4.525, 4.556], [3.975, 5.488, 2.552], [9.346, 5.032, 9.158], [9.384, 8.149, 2.277], [2.18, 0.366, 2.48], [4.921, 10.423, 0.855], [7.399, 0.584, 0.003], [7.37, 3.373, 2.978], [5.949, 9.743, 8.923], [1.08, 9.491, 0.208], [8.119, 3.754, 5.783], [3.71, 5.804, 7.689], [9.103, 10.78, 7.73], [4.853, 1.559, 9.365], [1.267, 4.996, 2.301], [8.057, 9.839, 5.473], [10.307, 10.386, 2.048], [4.584, 10.073, 3.602], [5.575, 3.094, 6.764], [9.129, 6.057, 6.73], [8.947, 5.484, 1.078], [1.447, 6.045, 9.421], [1.74, 6.496, 4.547], [6.367, 6.069, 6.481], [8.803, 1.173, 3.532], [8.357, 2.865, 0.278], [5.694, 2.051, 1.607], [6.061, 4.938, 1.168], [1.217, 1.626, 4.509], [3.962, 7.838, 1.994], [9.931, 7.887, 10.132], [3.22, 2.001, 6.905], [2.645, 8.672, 8.428], [0.773, 10.675, 7.456], [10.22, 3.416, 3.961], [6.388, 7.443, 1.229], [5.628, 8.554, 6.09], [1.067, 2.466, 8.255], [0.505, 2.548, 1.417], [10.443, 10.564, 4.775], [10.761, 7.832, 7.722], [10.305, 2.142, 6.317], [7.184, 10.457, 2.414], [10.191, 0.86, 9.973], [2.956, 3.874, 9.902], [3.071, 10.176, 5.702], [6.503, 4.002, 9.039], [7.165, 1.284, 8.396], [2.39, 1.016, 10.582], [1.007, 7.124, 0.949], [8.2, 5.818, 4.024], [9.607, 7.916, 5.093], [7.065, 8.177, 3.654], [7.981, 8.36, 7.465]]}}, "structure_relaxed_by_dft": {"cubic_cell_side_angstrom": 10.79, "positions_angstrom": {"Al": [[4.835, 6.348, 1.173], [5.82, 0.17, 10.122], [3.102, 5.463, 9.271], [4.781, 9.868, 5.275], [0.131, 8.69, 1.515], [6.475, 4.365, 6.01], [8.541, 4.05, 4.046], [4.616, 1.878, 5.76], [2.096, 9.543, 7.069], [5.962, 2.522, 8.343], [10.486, 1.222, 8.121], [10.135, 1.669, 4.594], [8.496, 1.566, 9.76]], "Hf": [[2.189, 6.795, 2.546], [1.541, 3.219, 3.046], [8.009, 6.751, 2.274], [7.459, 4.711, 10.496], [8.92, 7.013, 8.704], [7.114, 10.379, 7.29], [8.752, 9.833, 3.472], [1.578, 10.198, 4.187], [9.987, 9.473, 6.509], [1.102, 7.965, 9.662], [0.693, 0.645, 0.727], [0.239, 6.725, 5.926], [5.16, 3.728, 2.736], [9.505, 4.056, 7.264], [3.976, 0.956, 2.128], [5.62, 9.045, 2.177], [7.548, 7.444, 5.55], [7.607, 1.642, 1.846], [1.52, 2.839, 6.248], [2.913, 2.053, 9.166]], "La": [[3.823, 5.821, 5.413], [0.168, 4.665, 0.217], [5.325, 7.462, 8.452]], "O": [[3.293, 2.899, 2.115], [5.576, 0.406, 6.131], [4.591, 1.921, 4.01], [1.137, 8.682, 5.812], [7.187, 6.58, 9.599], [9.288, 2.583, 8.542], [4.151, 6.423, 10.325], [1.273, 8.637, 2.995], [0.551, 4.711, 6.624], [2.54, 3.869, 4.864], [5.523, 4.523, 4.544], [3.949, 5.476, 2.565], [9.313, 5.051, 9.146], [9.378, 8.131, 2.284], [2.09, 0.39, 2.506], [4.931, 10.359, 0.784], [7.419, 0.558, 10.782], [7.338, 3.36, 2.968], [5.964, 9.72, 8.855], [1.12, 9.495, 0.195], [8.089, 3.729, 5.781], [3.677, 5.826, 7.654], [9.107, 10.768, 7.724], [4.882, 1.517, 9.324], [1.233, 5.005, 2.313], [8.043, 9.825, 5.462], [10.253, 10.382, 2.004], [4.518, 10.071, 3.533], [5.539, 3.056, 6.714], [9.094, 6.062, 6.724], [8.889, 5.476, 1.069], [1.444, 5.992, 9.438], [1.751, 6.511, 4.551], [6.361, 6.043, 6.495], [8.784, 1.178, 3.543], [8.321, 2.868, 0.272], [5.664, 2.027, 1.58], [5.993, 4.889, 1.13], [1.218, 1.631, 4.536], [3.941, 7.819, 1.989], [9.902, 7.925, 10.12], [3.229, 1.951, 6.917], [2.654, 8.651, 8.43], [0.783, 10.651, 7.448], [10.194, 3.418, 3.982], [6.362, 7.4, 1.249], [5.556, 8.466, 5.985], [1.109, 2.412, 8.304], [0.483, 2.553, 1.438], [10.424, 10.544, 4.765], [10.751, 7.799, 7.724], [10.301, 2.145, 6.34], [7.168, 10.434, 2.401], [10.21, 0.86, 9.97], [3.082, 3.826, 9.803], [3.081, 10.152, 5.699], [6.551, 3.991, 8.936], [7.179, 1.3, 8.363], [2.569, 1.076, 0.024], [0.998, 7.132, 0.934], [8.178, 5.803, 4.043], [9.592, 7.901, 5.091], [7.066, 8.174, 3.64], [7.96, 8.359, 7.435]]}}, "run_times": ["melt and quench on the learned potential PET-MAD-S 1.6 (with VASP's single points, to correct its pressure), 6 runs (100 to 103 atoms): 4,458 to 4,874 s each on 4 vCPUs (Intel Xeon).", "r²SCAN+rVV10 relaxation in VASP, 6 runs (100 to 103 atoms): 289 to 1,548 s each on 16 vCPUs (AMD EPYC, Intel Xeon).", "r²SCAN response to a field in VASP, 4 runs (100 to 103 atoms): 1,032 to 1,963 s each on 16 vCPUs (AMD EPYC, Intel Xeon).", "r²SCAN+rVV10 force constants in VASP, 4 runs (100 to 103 atoms): 885 to 1,103 s each on 16 vCPUs (AMD EPYC, Intel Xeon).", "r²SCAN+rVV10 elastic constants in VASP, 6 runs (100 to 103 atoms): 1,035 to 1,736 s each on 16 vCPUs (AMD EPYC, Intel Xeon).", "HSE06 levels in VASP, 4 runs (100 to 103 atoms): 265 to 372 s each on 16 vCPUs (AMD EPYC, Intel Xeon).", "r²SCAN optical spectrum in VASP, 4 runs (100 to 103 atoms): 688 to 1,222 s each on 16 vCPUs (AMD EPYC, Intel Xeon)."]}